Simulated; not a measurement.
{"formula": "Au", "space_group": "Fm-3m", "property": "relaxed structure and ground state", "method": {"name": "vdW-DF-cx", "program": "VASP 6.6.1", "in_general": "The crystal is relaxed with density functional theory in VASP, a plane-wave PAW code, using vdW-DF-cx, a nonlocal van der Waals functional, with spin. DFT starts from a learned potential's guess (PET-MAD or PET-OMat) where that lies near the starting structure, and from the starting structure too where the guess goes far. A few collinear magnetic orders are tried wherever a moment survives, and the relaxation keeps the starting symmetry unless such an order lowers it. All this is at 0 K, for perfectly ordered crystals, without zero-point energy, spin–orbit coupling or a Hubbard U. VASP gives the energies, forces and stresses, and our own optimiser moves the atoms and the cell, with the stress corrected for the finite cutoff."}, "structure": {"cell": {"a": 4.094}, "sites": [["Au", "4a", 0, 0, 0]], "relaxed_in": "vdW-DF-cx", "starting_structure": "a measured one from the Crystallography Open Database", "before_relaxation": {"space_group": "Fm-3m", "cell": {"a": 4.072}, "sites": [["Au", "4a", 0, 0, 0]]}}, "values": {"volume_Å3_per_atom": 17.16, "density_g_per_cm3": 19.06, "formation_energy_eV_per_atom": 0.0, "band_gap_eV": 0.0, "magnetic_order": "none"}, "measured": ["Measured at 293 K: a = 4.072 Å (Suh et al., Journal of Materials Science, 1988; COD 9013035). The relaxed volume is 1.6% larger."], "notes_on_the_results": {"notes": ["Relaxed Au: space group Fm-3m, 1 atom in the primitive cell, 17.16 Å³ per atom, 19.06 g/cm³", "Neighbours: Au has 12 Au at 2.90 Å [cuboctahedron].", "Formation energy: 0.000 eV per atom, from fcc Au (space group Fm-3m).", "Magnetism: no moments. No lower state came from starting with parallel spins.", "Band gap (vdW-DF-cx): none, so it is a metal. The density of states at the Fermi level, averaged over about 0.1 eV, is 0.28 per eV per atom."]}, "run_times": {"this_calculation": ["VASP, vdW-DF-cx single point, 3 runs (1 atom, light settings): from 8 s (13×13×13 k-mesh) to 15 s (13×13×13 k-mesh, spin-polarised) on 16 vCPUs (AMD EPYC), summing to 35 s.", "The learned potential PET-OMat, finite-difference Hessian to precondition DFT's relaxation, 2 runs (1 atom): 9 s each on 4 vCPUs (AMD EPYC).", "VASP, vdW-DF-cx relaxation, 2 runs (1 atom): 31 s (18×18×18 k-mesh, 3 steps) and 35 s (14×14×14 k-mesh, 4 steps) on 16 vCPUs (AMD EPYC).", "VASP, vdW-DF-cx single point with band energies (1 atom, 14×14×14 k-mesh, bands at 199 k-points): 23 s on 16 vCPUs (AMD EPYC).", "Together these used 34 vCPU-minutes."]}}